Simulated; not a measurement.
{"formula": "CaPd6Ga4", "space_group": "P-6m2", "property": "relaxed structure and formation energy", "method": {"name": "r²SCAN", "program": "dft", "known_error": "On alloys and other crystals with few anions or none in our tests, it missed measured formation enthalpies by 0.05 eV per atom and volumes by 1.5% on average. Its competing phases and elements may have used any of our builds. Put on one zero, their energies agreed within 0.13 meV per atom in nine of ten, but about one magnetic run in fifty ended in another state."}, "notes": ["A learned potential took the relaxation's first steps, and DFT finished it. No distortion of lower symmetry was looked for, except any that an order of spins or orbitals brings, so the crystal may be unstable against one.", "The hull is built from a list of measured and predicted phases of these elements, in the same method. Most of those were relaxed by a learned potential and then loosely by DFT, which in a few left the potential's cell as it was.", "In our tests the cohesive energies of 22 transition metals missed by 0.4 eV per atom on average, and a compound carries its elements' errors in proportion.", "The states at the Fermi level are averaged over about 0.1 eV.", "A label such as Pd1 counts that element's sites, in the structure's order.", "The formation energy is relative to fcc Ca, fcc Pd (ferromagnetic in r²SCAN, unlike the real metal; the moments lower that metal by about 10 meV per Pd atom) and α-Ga.", "Our list of phases has no other structure of this formula, so none was compared."], "structure": {"cell": {"a": 7.295, "c": 3.893}, "sites": [["Ca", "1a", 0, 0, 0], ["Pd", "3j", 0.5329, 0.4671, 0], ["Pd", "3k", 0.199, 0.801, 0.5], ["Ga", "1c", "1/3", "2/3", 0], ["Ga", "3k", 0.7999, 0.2001, 0.5]], "relaxed_in": "r²SCAN", "before_relaxation": {"source": "a calculated one from the Alexandria database", "space_group": "P-6m2", "cell": {"a": 7.388, "c": 3.904}, "sites": [["Ca", "1a", 0, 0, 0], ["Pd", "3j", 0.5332, 0.4668, 0], ["Pd", "3k", 0.1985, 0.8015, 0.5], ["Ga", "1c", "1/3", "2/3", 0], ["Ga", "3k", 0.8006, 0.1994, 0.5]]}}, "values": {"formation_energy_eV_per_atom": -0.76, "energy_above_hull_meV_per_atom": 0, "cohesive_energy_eV_per_atom": 4.22, "band_gap_eV": 0.0, "states_at_fermi_level_per_eV_per_atom": 0.3, "unenhanced_sommerfeld_coefficient_mJ_per_K2_per_mol_of_atoms": 0.7, "density_g_per_cm3": 8.86, "volume_Å3_per_atom": 16.31, "magnetic_order": "none", "dimensions_of_bonding": 3, "is_polar": false, "nearest_neighbours_Å": {"Pd–Ga": 2.52, "Ca–Pd": 3.18}, "neighbours": {"Ca": "6 Pd at 3.18 Å and 6 Ga at 3.19 Å", "Pd1": "5 Ga (1 at 2.52 and 4 at 2.58 Å) and 6 Pd (2 at 2.93 and 4 at 2.96 Å)", "Pd2": "4 Ga (2 at 2.52 and 2 at 2.58 Å), 6 Pd (2 at 2.94 and 4 at 2.96 Å) and 2 Ca at 3.18 Å [distorted cuboctahedron]", "Ga1": "9 Pd (3 at 2.52 and 6 at 2.58 Å) [tricapped trigonal prism]", "Ga2": "6 Pd (2 at 2.52 and 4 at 2.58 Å), 2 Ga at 2.92 Å and 2 Ca at 3.19 Å"}, "shortest_distances_of_other_pairs_Å": {"Ca–Ca": 3.89}, "lowest_mixture_of_other_formulas": [{"formula": "CaPd3Ga2", "space_group": "Imma", "share_of_atoms": 0.545, "formation_energy_eV_per_atom": -0.818, "structure_is_from": "our own calculations"}, {"formula": "Pd2Ga", "space_group": "Pnma", "share_of_atoms": 0.273, "formation_energy_eV_per_atom": -0.645, "structure_is_from": "the Materials Project"}, {"formula": "PdGa", "space_group": "P2_13", "share_of_atoms": 0.182, "formation_energy_eV_per_atom": -0.656, "structure_is_from": "the Materials Project"}], "energy_above_that_mixture_meV_per_atom": -19}, "notes_on_the_results": {"notes": ["The relaxed crystal is itself among the listed phases, one from Alexandria.", "No lower state came from starting with parallel spins."]}, "run_times": {"relaxation_and_ground_state": ["The learned potential PET-MAD, first guess at the structure, which DFT may not use (11 atoms): 9 s on 4 vCPUs (Intel Xeon).", "r²SCAN single point, 5 runs (11 atoms): from 16 s (225 k-points, spin-polarised, light settings) to 28 s (637 k-points) on 4 vCPUs (AMD EPYC), summing to 99 s.", "r²SCAN relaxation (11 atoms, 250 k-points, 5 steps): 29 s on 4 vCPUs (AMD EPYC).", "r²SCAN relaxation (11 atoms, 637 k-points, 4 steps): 14 s on 16 vCPUs (AMD EPYC).", "r²SCAN single point with band energies (11 atoms, 360 k-points, bands at 128 k-points): 19 s on 16 vCPUs (AMD EPYC).", "Together these used 18 vCPU-minutes."]}}